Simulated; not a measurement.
{"formula": "ScAgZn11", "space_group": "C2/m", "property": "orbital make-up of the electronic states", "method": {"name": "r²SCAN, with Löwdin's projections of the states", "program": "our DFT code", "known_error": "In our tests on 61 crystals, our DFT code and VASP agreed within 0.05 eV on a centre and 1 point on a share nine times in ten, but another choice of orbitals often changes a share by 10 to 60% of itself, and typically moves a centre by 0.1 eV, or by 0.3 for an early metal's d and 0.7 for a metal's p."}, "notes": ["Our DFT code projects the states on free atoms' orbitals, made orthogonal by Löwdin's method, and our own script averages over energy, so counts and shares are approximate.", "A shell's centre is the mean energy of the middle 80% of its filled states, over all its element's atoms, and its marks are the means around their 10% and 90% points. Its count includes its share of the bonds, so a formally empty shell has one too.", "In our tests against measurement (in arXiv:1505.05245 and arXiv:2007.11150), r²SCAN put the d states of Zn and Cd 1.6 to 3.2 eV too high.", "Energies are from the Fermi level, and states are counted down to −12 eV, or −17 for Sc 3d and Zn 3d. A shell may have gaps between its marks, so its centre is a mean and needn't be a level. Weight in a distant band can pull a mark far out, and the centre too.", "Densities of states are of both spins, and are converged to about 5%, except beside narrow peaks and in dips. Those at the Fermi level are averaged over about 0.1 eV, so beside a steep edge they take in its tail.", "The d shell of Sc is wide enough to take in part of the neighbours' states, so its weight in the filled states and at the Fermi level can be too high."], "caution": "Some of these results are doubtful; see the notes after them.", "structure": {"cell": {"a": 5.116, "b": 12.36, "c": 6.698, "beta": 112.29}, "sites": [["Sc", "2a", 0, 0, 0], ["Ag", "2c", 0, 0, 0.5], ["Zn", "2d", 0, 0.5, 0.5], ["Zn", "4e", 0.25, 0.25, 0], ["Zn", "8j", 0.0981, 0.3925, 0.2101], ["Zn", "8j", 0.1799, 0.1776, 0.3495]], "relaxed_in": "r²SCAN", "starting_structure": "a calculated one from the Alexandria database"}, "values": {"filled_shells": {"Sc 3d": {"electrons_per_atom": 2.3, "centre_eV": -1.42, "lower_mark_eV": -5.6, "upper_mark_eV": -0.2}, "Ag 4d": {"electrons_per_atom": 9.8, "centre_eV": -5.79, "lower_mark_eV": -7.6, "upper_mark_eV": -4.7}, "Zn 3d": {"electrons_per_atom": 10.0, "centre_eV": -7.75, "lower_mark_eV": -8.5, "upper_mark_eV": -7.1}}, "states_at_the_fermi_level_per_eV_per_atom": 0.25, "mean_states_per_eV_per_atom_in_ranges_from_the_fermi_level": {"−1.5 to 0 eV": 0.34, "−0.3 to 0 eV": 0.33, "0 to 0.3 eV": 0.22, "0 to 1.5 eV": 0.23}, "shares_at_the_fermi_level_percent": {"Sc 3d": 29, "Zn 3d": 2, "Ag 4d": 1, "the rest": 67}, "states_at_the_fermi_level_per_eV_per_atom_of_its_element": {"Sc 3d": 0.96, "Ag 4d": 0.038, "Zn 3d": 0.006}}, "ground_state": {"method": "r²SCAN", "program": "our DFT code", "energy_above_hull_meV_per_atom": 27, "magnetic_order": "none"}, "notes_on_the_results": {"notes": ["Within 1.5 eV of the Fermi level the density of states, per eV and atom and averaged over about 0.1 eV, is highest (0.39) at −0.35 eV. Within 1.5 eV of the Fermi level it is lowest (0.17) at +1.40 eV.", "The rest of the states lies in shells that aren't named, such as most elements' outer s, or in no orbital, as between the atoms. At the Fermi level it is so large that the named shells are a poor description. Most metals' empty p shells aren't projected on, so their neighbours' counts and shares take in part of that weight."]}, "run_times": {"this_property": ["Our DFT code, r²SCAN single point with density of states (13 atoms, 384 k-points, 2,475-point k-mesh for the density of states): 69 s on 16 vCPUs (AMD EPYC)."]}}